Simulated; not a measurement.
{"subject": "In₂O₃ with Sn on 1.56% of the In sites (4.8×10²⁰ cm⁻³)", "series": ["Dopants on 1.56% of the In sites of In₂O₃ (4.8×10²⁰ cm⁻³)", "Sn on In in In₂O₃"], "host": {"name": "In₂O₃", "space_group": "Ia-3", "conventional_vectors_ang": {"a": [0.0, 0.0, -10.157], "b": [0.0, 10.157, 0.0], "c": [10.157, 0.0, 0.0]}, "about": "Its lattice was relaxed beforehand in our DFT code, with r²SCAN.", "conduction_edge_at": "Γ", "valence_edge_at": "0.19 of the way from Γ to H"}, "cell": {"about": "One neutral dopant in a periodic cell with the undoped lattice, so the dopants form an ordered array, all of them substitutional, with no pairs, clusters or compensating defects. It doesn't show whether so much can be dissolved, or how much of it would be active in a real sample. In particular, one neutral dopant can't form a negative DX centre by taking another's electron.", "formula": "In63O96Sn", "nearest_dopants_apart_ang": 14.4, "vectors_ang": [[0.0, 10.157, 10.157], [10.157, 0.0, 10.157], [10.157, 10.157, 0.0]]}, "structure": {"method": "r²SCAN in VASP 6.6.1 (our patched build), on a k-mesh of 3×3×3, through Γ, with our own optimiser. PBEsol first relaxed 12 starts with no symmetry in a cell of 80 atoms: the dopant on each of the 2 distinct sites, and on the best one or two, with its neighbours moved out or in, with a bond broken in either of two ways, and shaken. r²SCAN then relaxed the lowest few there, each with the symmetry that it nearly had, and the best once more with no symmetry and a bond stretched. The lowest, and up to three others that might be lower at this concentration, were then relaxed in this cell. A form with less symmetry is taken only if it's lower by about 0.03 eV. In r²SCAN, a dopant whose valence differs from the replaced atom's began with a moment, and unless one is given lost it, or was lower without it. A hybrid's own relaxation, which wasn't run, might trap a carrier that this leaves free.", "site": "In 8b, beside 6 O", "point_group": "-3", "keeps_the_site's_symmetry": true, "dopant's_move_ang": 0.0, "bonds_ang": ["O 2.094", "O 2.094", "O 2.094", "O 2.094", "O 2.094", "O 2.094"], "the_replaced_atom's_bonds_ang": ["O 2.183", "O 2.183", "O 2.183", "O 2.183", "O 2.183", "O 2.183"], "atoms_near_the_dopant_ang": ["Sn 0.000 0.000 0.000", "O 1.371 1.304 -0.896", "O -1.371 -1.304 0.896", "O 0.896 -1.371 -1.304", "O 1.304 -0.896 1.371", "O -0.897 1.371 1.304", "O -1.304 0.896 -1.371", "In 2.200 0.005 -2.549", "In -0.005 2.549 -2.200", "In -2.200 -0.005 2.549", "In 0.005 -2.549 2.200", "In -2.549 2.200 0.005", "In 2.549 -2.200 -0.005", "In 2.542 2.892 0.017", "In -2.542 -2.892 -0.017", "In -2.892 -0.017 -2.542", "In 0.017 2.542 2.891", "In 2.892 0.017 2.542", "In -0.017 -2.542 -2.892", "O 3.654 1.345 0.963", "O -3.654 -1.345 -0.963", "O -0.963 -3.654 -1.345", "O 1.345 0.963 3.654", "O 0.963 3.654 1.345", "O -1.345 -0.963 -3.654", "O 0.974 1.422 -3.707", "O 3.707 -0.974 -1.422", "O -0.974 -1.422 3.707", "O -3.707 0.974 1.422", "O 1.422 -3.707 0.974", "O -1.422 3.707 -0.974"], "other_forms": [{"energy_over_it_eV": 0.07, "site": "In 24d, beside 6 O", "point_group": "2", "keeps_the_site's_symmetry": true, "dopant's_move_ang": 0.01, "bonds_ang": ["O 2.063", "O 2.063", "O 2.106", "O 2.106", "O 2.144", "O 2.144"]}], "notes": ["Another site or form lies close, and the other methods might prefer it."]}, "lattice_strain": {"method": "r²SCAN in VASP 6.6.1 (our patched build): the doped cell's stress, less the undoped cell's and corrected for the plane waves' cutoff and the forces left on its atoms, over the host's stiffness. This is the strain that would free the cell, to first order, averaged over the dopant's orientations. It includes the free carriers' own effect. The bands below are at the undoped lattice, and the gap's further change is the undoped host's under this strain, in r²SCAN.", "known_error": "Against measured lattices, for 17 dopants in Si, Ge, diamond, GaAs, GaSb and two oxides, the median error in the strain over the dopants' density was 0.25 Å³, or 9%, with every sign right, which passed our check. In those oxides, Nb's in SrTiO₃ was 1% too large, and Sn's in In₂O₃ 37% too small. It has no layered host.", "mean_linear_strain_percent": 0.053, "linear_strain_over_the_dopants'_density_ang3": 1.11, "gap's_further_change_eV": -0.009}, "bands": {"method": "Each method is a self-consistent run in VASP 6.6.1 (our patched build) on the structure above, with a Gaussian smearing of 0.08 eV and no spin–orbit coupling. Our own script unfolds its orbitals by projecting them on the host's Bloch states. A doped cell's band edge is where most of the weight of the host's edge state has gone, so the dopant's own states may lie in the gap beyond it. Where the dopant splits degenerate states, an edge or valley is the mean of those that fold onto one k-point of the cell. Changes are from the same cell with no dopant, and an edge's own shift is against the mean potential at the cores of the host's atoms beyond the dopant's neighbours. A share on an atom is that of the weight within all the atoms' spheres. Carriers count as free where over half of their orbital (or 35%, if that gives a whole number of them) lies on the host's few states nearest the edge, or nearly all on its nearest dozen, and the edge itself holds some. Two filled orbitals that share one such state evenly count as one. The plane waves reach 430 eV, with the PAW files In_d_GW, O_GW and Sn_d. The undoped host's Fermi surface for that many carriers comes from fine k-meshes of its primitive cell, in the same method, at 0 K, and gives the rigid bands' values. The unfolded band's shift and slope at one pair of k-points then give the values with the dopant, and those with the same carriers in a uniform background in its place. Those points lie away from the array's Bragg planes, on HSE06's surface for the nearest of 0.5, 1, 2 or 3 carriers in the cell. An ordered array also slows an orbital just by mixing in the host's states that it folds nearby, as a random alloy wouldn't. So the slope is divided by that which the same mixture of up to 14 of the nearest would have in the rigid bands. The Fermi level and the edges keep the array's repulsion between those states, except among nearly level ones, whose mean is taken. The optical mass is ne²/ε₀ωp², with ωp unscreened, so a measured plasma edge lies lower by about √ε∞. It has no enhancement by phonons. None of these functionals has the carriers' dynamical screening, which narrows a real doped crystal's gap, and only the hybrid has part of their exchange. The absorption edge is the lowest vertical transition that the carriers don't block, whether or not it's allowed, with no excitons or band tails. The band that holds no carriers is taken to shift as its edge does. The array folds host states near the conduction edge onto each other, and the dopant's self-consistent potential mixes them. The scattering potential is the root-mean-square matrix element between those that first become nearly level, about 0.99 eV from the edge and 0.54 Å⁻¹ apart, times the cell's volume. Where a second band is nearly level at the same wavevector, the mean includes the element with it too, which may be zero by symmetry. In the Born approximation the rate of scattering between them goes as its square. It isn't a mobility, and says nothing of scattering between other states. It's left out where the dopant mixes them strongly with further levels.", "known_error": "The masses missed our check against measured plasma energies: for 10 pairs of host and dopant, HSE06's median error was 32%, and the meta-GGAs' 19 to 34%. In HSE06, Mo in In₂O₃ got no mass, and counts as a miss. P in Ge was within 1%, Sn in In₂O₃ about 10% too light, C in GaAs 45% too heavy, and Nb in SrTiO₃ 65% too light. Two labs' masses for Al in ZnO themselves differ by a factor of 1.8. The rise of the absorption edge, or of the Fermi level over the valence edge, missed our check: for 10 donors in oxides and GaN, HSE06's was always above the measured one, by a median of 0.24 eV, or 82%, and the meta-GGAs' by 0.23 to 0.29 eV. It had the right order in 39 of the 41 pairs of one lab's samples that differ by over 0.05 eV. The gap's narrowing by carriers missed our check: for Si in β-Ga₂O₃ and Zn in GaAs, HSE06 gave only about 12% of that inferred from measurements, and the meta-GGAs about 5%. In our tests on F in ZnO and Al in Si, a cutoff of 620 eV with finer grids moved the meta-GGAs' change of gap, Fermi level and mass by at most 1%. For Al in 54 atoms of Si, a finer k-mesh moved HSE06's by 3%, 1% and under 1%. The array's shape matters. For 147 dopants in two shapes of cell, scaled to one concentration, r²SCAN's change of gap differed by a median of 0.012 eV (28% of it), and for one in ten by over 0.04 eV, or more than its own size. Between two shapes of cell, for 120 donors and acceptors in r²SCAN, the dopant's effect on the Fermi level differed by a median of 0.006 eV (2% of its depth), and for one in ten by over 0.04 eV (9%). Its effect on the mass differed by under 4% of the mass for nine in ten.", "r²SCAN, a meta-GGA": {"k_mesh": "3×3×3, through Γ", "spin": "It was run without spin.", "outcome": "Each dopant gives 1 free electron to the host's conduction band, or 4.8×10²⁰ cm⁻³.", "undoped_gap_eV": 1.647, "gap_change_eV": -0.033, "conduction_edge": {"shift_eV": -0.048, "weight_kept_percent": 99, "on_the_dopant_percent": 1.2}, "valence_edge": {"shift_eV": -0.016, "weight_kept_percent": 96, "on_the_dopant_percent": 0.0}, "free_electrons": {"with_the_dopant": {"fermi_level_above_the_conduction_edge_eV": 0.844, "fermi_level_above_the_valence_edge_eV": 2.459, "absorption_edge's_rise_eV": 0.816, "optical_mass_in_electron_masses": 0.329, "unscreened_plasma_energy_eV": 1.41}, "undoped_in_a_uniform_background": {"gap_change_eV": -0.009, "fermi_level_above_the_conduction_edge_eV": 0.846, "absorption_edge's_rise_eV": 0.842, "optical_mass_in_electron_masses": 0.328, "unscreened_plasma_energy_eV": 1.42}, "undoped_with_rigid_bands": {"fermi_level_above_the_conduction_edge_eV": 0.845, "absorption_edge's_rise_eV": 0.849, "optical_mass_in_electron_masses": 0.329, "unscreened_plasma_energy_eV": 1.42, "states_at_the_fermi_level_per_eV_cm3": 1.1e+21}, "rigid_bands'_change_with_spin_orbit_coupling": {"fermi_level's_depth_eV": -0.001, "optical_mass_percent": 0}}, "band_at_the_fermi_surface": {"slope_over_the_undoped_band's": 1.0, "with_only_the_seven_nearest_put_down_to_the_array": 1.0, "with_the_array's_own_slowing": 0.99, "weight_kept_percent": 99, "on_the_dopant_percent": 1.3, "mostly_in_its_shell": "s", "on_the_replaced_atom_when_undoped_percent": 0.9}, "scattering_potential_for_electrons_eV_ang3": 46.0}, "TASK, a meta-GGA made for band gaps": {"k_mesh": "3×3×3, through Γ", "spin": "It was run without spin.", "outcome": "Each dopant gives 1 free electron to the host's conduction band, or 4.8×10²⁰ cm⁻³.", "undoped_gap_eV": 2.666, "gap_change_eV": -0.054, "conduction_edge": {"shift_eV": -0.07, "weight_kept_percent": 99, "on_the_dopant_percent": 1.5}, "valence_edge": {"shift_eV": -0.016, "weight_kept_percent": 96, "on_the_dopant_percent": 0.0}, "free_electrons": {"with_the_dopant": {"fermi_level_above_the_conduction_edge_eV": 0.757, "fermi_level_above_the_valence_edge_eV": 3.368, "absorption_edge's_rise_eV": 0.708, "optical_mass_in_electron_masses": 0.346, "unscreened_plasma_energy_eV": 1.38}, "undoped_in_a_uniform_background": {"gap_change_eV": -0.025, "fermi_level_above_the_conduction_edge_eV": 0.761, "absorption_edge's_rise_eV": 0.742, "optical_mass_in_electron_masses": 0.344, "unscreened_plasma_energy_eV": 1.38}, "undoped_with_rigid_bands": {"fermi_level_above_the_conduction_edge_eV": 0.758, "absorption_edge's_rise_eV": 0.764, "optical_mass_in_electron_masses": 0.345, "unscreened_plasma_energy_eV": 1.38, "states_at_the_fermi_level_per_eV_cm3": 1.1e+21}}, "band_at_the_fermi_surface": {"slope_over_the_undoped_band's": 1.0, "with_only_the_seven_nearest_put_down_to_the_array": 1.0, "with_the_array's_own_slowing": 0.99, "weight_kept_percent": 98, "on_the_dopant_percent": 1.8, "mostly_in_its_shell": "s", "on_the_replaced_atom_when_undoped_percent": 0.9}, "scattering_potential_for_electrons_eV_ang3": 67.0}, "LAK, a meta-GGA made for gaps and bonding": {"k_mesh": "3×3×3, through Γ", "spin": "It was run without spin.", "outcome": "Each dopant gives 1 free electron to the host's conduction band, or 4.8×10²⁰ cm⁻³.", "undoped_gap_eV": 1.917, "gap_change_eV": -0.028, "conduction_edge": {"shift_eV": -0.043, "weight_kept_percent": 99, "on_the_dopant_percent": 1.3}, "valence_edge": {"shift_eV": -0.015, "weight_kept_percent": 96, "on_the_dopant_percent": 0.0}, "free_electrons": {"with_the_dopant": {"fermi_level_above_the_conduction_edge_eV": 0.812, "fermi_level_above_the_valence_edge_eV": 2.701, "absorption_edge's_rise_eV": 0.787, "optical_mass_in_electron_masses": 0.335, "unscreened_plasma_energy_eV": 1.4}, "undoped_in_a_uniform_background": {"gap_change_eV": -0.002, "fermi_level_above_the_conduction_edge_eV": 0.814, "absorption_edge's_rise_eV": 0.815, "optical_mass_in_electron_masses": 0.334, "unscreened_plasma_energy_eV": 1.4}, "undoped_with_rigid_bands": {"fermi_level_above_the_conduction_edge_eV": 0.813, "absorption_edge's_rise_eV": 0.817, "optical_mass_in_electron_masses": 0.334, "unscreened_plasma_energy_eV": 1.4, "states_at_the_fermi_level_per_eV_cm3": 1.1e+21}}, "band_at_the_fermi_surface": {"slope_over_the_undoped_band's": 1.0, "with_only_the_seven_nearest_put_down_to_the_array": 1.0, "with_the_array's_own_slowing": 0.99, "weight_kept_percent": 99, "on_the_dopant_percent": 1.4, "mostly_in_its_shell": "s", "on_the_replaced_atom_when_undoped_percent": 1.0}, "scattering_potential_for_electrons_eV_ang3": 47.0}, "no_result": {"HSE06": "It wasn't run in this cell."}, "agreement": "The methods agree on the number of free carriers. At the undoped lattice the gap narrows in r²SCAN, TASK and LAK. Against the rigid bands', the optical mass changes by no more than 8% in r²SCAN, TASK and LAK."}, "run_times": ["PBEsol relaxation of a doped cell in VASP, 12 runs (80 atoms): 228 to 1,516 s each on 8 vCPUs (AMD EPYC, Intel Xeon).", "r²SCAN relaxation of a doped cell in VASP, 7 runs (80 to 160 atoms): 2,014 to 11,325 s each on 32 vCPUs (AMD EPYC, Intel Xeon).", "r²SCAN bands of the doped cell in VASP (160 atoms): 7,017 s on 32 vCPUs (AMD EPYC).", "r²SCAN bands of the undoped cell in VASP (160 atoms): 5,321 s on 32 vCPUs (Intel Xeon).", "r²SCAN bands of the undoped cell with carriers in a uniform background in VASP (160 atoms): 2,669 s on 32 vCPUs (Intel Xeon).", "TASK bands of the doped cell in VASP (160 atoms): 6,218 s on 32 vCPUs (AMD EPYC).", "TASK bands of the undoped cell in VASP (160 atoms): 5,901 s on 32 vCPUs (AMD EPYC).", "TASK bands of the undoped cell with carriers in a uniform background in VASP (160 atoms): 4,263 s on 32 vCPUs (Intel Xeon).", "LAK bands of the doped cell in VASP (160 atoms): 3,657 s on 32 vCPUs (AMD EPYC).", "LAK bands of the undoped cell in VASP (160 atoms): 6,269 s on 32 vCPUs (AMD EPYC).", "LAK bands of the undoped cell with carriers in a uniform background in VASP (160 atoms): 4,341 s on 32 vCPUs (AMD EPYC).", "r²SCAN stress of the doped cell in VASP (160 atoms): 12,334 s on 32 vCPUs (AMD EPYC).", "r²SCAN stress of the undoped cell in VASP (160 atoms): 5,708 s on 32 vCPUs (Intel Xeon)."]}